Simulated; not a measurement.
{"formula": "KVO2(SeO4)·H2O", "space_group": "P2_1/c", "property": "effective masses", "method": {"name": "r²SCAN without spin–orbit coupling or phonons, as the bare bands' conductivity masses, averaged over each edge's carriers at 300 K", "program": "The DFT code and BoltzTraP2 26.3.1"}, "notes": ["A carrier's mass is the harmonic mean over directions.", "The distance to the next band is the least at one k-point, among the states within 0.1 eV of the edge.", "Values are capped at 50 mₑ. A heavier mass is only rough, and the interpolation's noise can make it far too light.", "Coordinates of k are in the reciprocal axes of the conventional cell.", "The remaining notes are on the crystal's structure and ground state.", "In a chromate or an alkali metal's vanadate, the gap in r²SCAN can be too wide, as four were by 15 to 23% in our tests."], "caution": "Some of these results are doubtful; see the notes after them.", "values": {"electron_mass_mₑ": 4.4, "electron_masses_by_direction_mₑ": {"along b": 2.7, "at 4° from c": 4.2, "at 4° from the normal to the bc plane": 12}, "electron_density_of_states_mass_mₑ": 4.7, "effective_density_of_conduction_states_at_300_K_per_cm3": 2.5e+20, "conduction_bottom_at": "Γ", "distance_to_the_next_conduction_band_eV": 0.0, "hole_mass_mₑ": 15, "hole_masses_by_direction_mₑ": {"at 19° from c": 8.9, "at 19° from the normal to the bc plane": 11, "along b": "over 50"}, "hole_density_of_states_mass_mₑ": 14, "effective_density_of_valence_states_at_300_K_per_cm3": 1.3e+21, "valence_top_at": "zone-boundary point k = (0.5, 0, −0.5)", "distance_to_the_next_valence_band_eV": 0.0}, "structure": {"cell": {"a": 7.375, "b": 10.554, "c": 10.266, "beta": 131.83}, "sites": [["K", "4e", 0.1652, 0.0718, 0.2425], ["V", "4e", 0.4205, 0.0889, 0.7526], ["H", "4e", 0.0582, 0.618, 0.0279], ["H", "4e", 0.0501, 0.6657, 0.8791], ["Se", "4e", 0.3999, 0.6978, 0.3616], ["O", "4e", 0.0462, 0.1571, 0.587], ["O", "4e", 0.1885, 0.7024, 0.8002], ["O", "4e", 0.2587, 0.5588, 0.268], ["O", "4e", 0.3017, 0.5485, 0.582], ["O", "4e", 0.3705, 0.0374, 0.5825], ["O", "4e", 0.3807, 0.1866, 0.9259], ["O", "4e", 0.4816, 0.2319, 0.2273]], "relaxed_in": "r²SCAN", "starting_structure": "a calculated one from the Materials Project"}, "ground_state": {"method": "r²SCAN", "program": "dft", "energy_above_hull_meV_per_atom": 8, "magnetic_order": "none"}, "notes_on_the_results": {"notes": ["Holes, whose edge lies at the zone-boundary point k = (0.5, 0, −0.5): 8.90 mₑ at 19° from c, 11.2 at 19° from the normal to the bc plane and 210 along b, with a harmonic mean of 14.5. Their density-of-states mass, with all bands and valleys, is 13.6 mₑ. Two bands meet at the edge, to within 5 meV."], "on_the_method": {"known_error": "We have no test on bands as narrow as its electrons' and holes', whose masses depend strongly on the functional, and whose real carriers often hop as small polarons."}}, "run_times": {"this_property": ["r²SCAN single point with band energies, 7 runs (48 atoms, 3×3×3 k-mesh): from 11 s (bands at 2 k-points) to 80 s (bands at 320 k-points) on 16 vCPUs (AMD EPYC), summing to 5.0 min.", "BoltzTraP2, band interpolation and Boltzmann transport (48 atoms, 10 bands, 547 irreducible k-points): 16 s on 4 vCPUs (AMD EPYC).", "Together these used 81 vCPU-minutes."]}}